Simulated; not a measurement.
{"formula": "LaTaN3", "space_group": "Cm", "property": "orbital make-up of the electronic states", "method": {"name": "r²SCAN, with Löwdin's projections of the states", "program": "our DFT code", "known_error": "In our tests on 61 crystals, our DFT code and VASP agreed within 0.05 eV on a centre and 1 point on a share nine times in ten, but another choice of orbitals often changes a share by 10 to 60% of itself, and typically moves a centre by 0.1 eV, or by 0.3 for an early metal's d and 0.7 for a metal's p."}, "notes": ["Our DFT code projects the states on free atoms' orbitals, made orthogonal by Löwdin's method, and our own script averages over energy, so counts and shares are approximate.", "A shell's centre is the mean energy of the middle 80% of its filled states, over all its element's atoms, and its marks are the means around their 10% and 90% points. Its count includes its share of the bonds, so a formally empty shell has one too.", "What a shell has below the lowest energy that is counted, as in the 2s bands of N, O and F, is left out, so its count can be short.", "Energies are from the valence-band top, and states are counted down to −12 eV. A shell may have gaps between its marks, so its centre is a mean and needn't be a level. Weight in a distant band can pull a mark far out, and the centre too.", "The shares of the highest filled and the lowest empty state are means over any states that are degenerate with them. Those within 0.3 eV can differ, since a flatter band nearby can outweigh that state.", "The rest of the states lies in shells that aren't named, such as most elements' outer s, or in no orbital, as between the atoms. Most metals' empty p shells aren't projected on, so their neighbours' counts and shares take in part of that weight.", "The d shell of La is wide enough to take in part of the neighbours' states, so its weight in the filled states can be too high.", "The f shell of La is empty in the free atom, so its count is mixed in from other states, and its weight in the filled states depends much on the projection.", "r²SCAN puts the empty f levels of La too low, so their share of the lowest empty states can be too high.", "These states are calculated without spin–orbit coupling, which would split Ta 5d.", "The remaining notes are on the crystal's structure and ground state.", "The gap in r²SCAN is typically 20 to 30% too narrow, by our tests."], "values": {"filled_shells": {"La 5d": {"electrons_per_atom": 1.4, "centre_eV": -2.87, "lower_mark_eV": -6.3, "upper_mark_eV": -0.6}, "La 4f": {"electrons_per_atom": 0.3, "centre_eV": -1.45, "lower_mark_eV": -4.6, "upper_mark_eV": -0.2}, "Ta 5d": {"electrons_per_atom": 2.7, "centre_eV": -3.64, "lower_mark_eV": -5.8, "upper_mark_eV": -1.5}, "N 2p": {"electrons_per_atom": 3.9, "centre_eV": -2.82, "lower_mark_eV": -5.3, "upper_mark_eV": -0.5}}, "shares_within_0.3_eV_of_the_valence_band_top_percent": {"N 2p": 78, "La 5d": 8, "La 4f": 6, "Ta 5d": 5, "the rest": 4}, "shares_within_0.3_eV_of_the_conduction_band_bottom_percent": {"Ta 5d": 59, "N 2p": 21, "La 5d": 8, "La 4f": 6, "the rest": 5}, "shares_of_the_highest_filled_state_percent": {"N 2p": 89, "La 4f": 5, "Ta 5d": 2, "La 5d": 1, "the rest": 3}, "shares_of_the_lowest_empty_state_percent": {"Ta 5d": 60, "N 2p": 24, "La 4f": 8, "La 5d": 7, "the rest": 2}}, "structure": {"cell": {"a": 12.033, "b": 4.097, "c": 6.015, "beta": 113.26}, "sites": [["La", "2a", 0, 0, 0], ["La", "2a", 0.216, 0, 0.6355], ["Ta", "2a", 0.4575, 0, 0.4362], ["Ta", "2a", 0.749, 0, 0.1481], ["N", "2a", 0.2565, 0, 0.2246], ["N", "2a", 0.4321, 0, 0.7579], ["N", "2a", 0.5611, 0, 0.8002], ["N", "2a", 0.5904, 0, 0.3187], ["N", "2a", 0.7835, 0, 0.8726], ["N", "2a", 0.9282, 0, 0.3757]], "relaxed_in": "r²SCAN", "starting_structure": "a calculated one from the Alexandria database"}, "ground_state": {"method": "r²SCAN", "program": "our DFT code", "energy_above_hull_meV_per_atom": 62, "magnetic_order": "none"}, "run_times": {"this_property": ["Our DFT code, r²SCAN single point with density of states (10 atoms, 245 k-points, 2,250-point k-mesh for the density of states): 50 s on 16 vCPUs (AMD EPYC)."]}}